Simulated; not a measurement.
{"formula": "Sm4GaSbS9", "space_group": "Aea2", "property": "orbital make-up of the electronic states", "method": {"name": "r²SCAN, with Löwdin's projections of the states", "program": "our DFT code", "known_error": "In our tests on 61 crystals, our DFT code and VASP agreed within 0.05 eV on a centre and 1 point on a share nine times in ten, but another choice of orbitals often changes a share by 10 to 60% of itself, and typically moves a centre by 0.1 eV, or by 0.3 for an early metal's d and 0.7 for a metal's p."}, "notes": ["Our DFT code projects the states on free atoms' orbitals, made orthogonal by Löwdin's method, and our own script averages over energy, so counts and shares are approximate.", "A shell's centre is the mean energy of the middle 80% of its filled states, over all its element's atoms, and its marks are the means around their 10% and 90% points. Its count includes its share of the bonds, so a formally empty shell has one too.", "Energies are from the valence-band top, and states are counted down to −17 eV. A shell may have gaps between its marks, so its centre is a mean and needn't be a level. Weight in a distant band can pull a mark far out, and the centre too.", "The shares of the highest filled and the lowest empty state are means over any states that are degenerate with them. Those within 0.3 eV can differ, since a flatter band nearby can outweigh that state.", "The rest of the states lies in shells that aren't named, such as most elements' outer s, or in no orbital, as between the atoms. Most metals' empty p shells aren't projected on, so their neighbours' counts and shares take in part of that weight.", "The d shell of Sm is wide enough to take in part of the neighbours' states, so its weight in the filled states can be too high.", "These states are calculated without spin–orbit coupling, which would split Sb 5p.", "The remaining notes are on the crystal's structure and ground state.", "Sm is calculated as trivalent, with its 4f electrons held in the core, so their moment and levels are left out. Its PAW file is pslibrary's, regenerated with an added f projector that was set by agreement with VASP.", "Sm's empty 4f level may really lie below the conduction band, and narrow the gap.", "The gap in r²SCAN is usually too narrow, unless a real 4f level lies inside it.", "The ground state's values with spin–orbit coupling are our DFT code's without it, plus the changes that VASP finds in r²SCAN, since our DFT code can't add it with our PAW files that hold 4f electrons in the core."], "values": {"filled_shells": {"Sm 5d": {"electrons_per_atom": 1.8, "centre_eV": null, "lower_mark_eV": null, "upper_mark_eV": -0.9}, "Ga 4s": {"electrons_per_atom": 1.0, "centre_eV": -7.38, "lower_mark_eV": -12.8, "upper_mark_eV": -4.4}, "Ga 4p": {"electrons_per_atom": 1.7, "centre_eV": null, "lower_mark_eV": null, "upper_mark_eV": -1.8}, "Sb 5s": {"electrons_per_atom": 1.8, "centre_eV": -8.0, "lower_mark_eV": -13.5, "upper_mark_eV": -1.4}, "Sb 5p": {"electrons_per_atom": 2.4, "centre_eV": null, "lower_mark_eV": null, "upper_mark_eV": -0.9}, "S 3p": {"electrons_per_atom": 4.7, "centre_eV": -1.91, "lower_mark_eV": -4.0, "upper_mark_eV": -0.5}}, "shares_within_0.3_eV_of_the_valence_band_top_percent": {"S 3p": 88, "Sm 5d": 5, "Sb 5p": 3, "Sb 5s": 2, "the rest": 2}, "shares_within_0.3_eV_of_the_conduction_band_bottom_percent": {"Sm 5d": 48, "Sb 5p": 19, "S 3p": 15, "Ga 4s": 3, "Sb 5s": 1, "Ga 4p": 1, "the rest": 11}, "shares_of_the_highest_filled_state_percent": {"S 3p": 86, "Sm 5d": 6, "Sb 5p": 4, "Sb 5s": 3, "the rest": 2}, "shares_of_the_lowest_empty_state_percent": {"Sm 5d": 54, "S 3p": 12, "Ga 4s": 11, "Sb 5p": 9, "Sb 5s": 2, "Ga 4p": 1, "the rest": 11}}, "structure": {"cell": {"a": 13.695, "b": 14.084, "c": 14.335}, "sites": [["Sm", "8b", 0.1, 0.1726, 0], ["Sm", "8b", 0.1042, 0.1105, 0.45], ["Sm", "8b", 0.1836, 0.1663, 0.7178], ["Sm", "8b", 0.1864, 0.391, 0.4904], ["Ga", "8b", 0.0917, 0.3956, 0.2271], ["Sb", "8b", 0.1137, 0.4218, 0.7636], ["S", "4a", 0, 0, 0.0067], ["S", "4a", 0, 0, 0.6375], ["S", "8b", 0.0081, 0.1922, 0.8203], ["S", "8b", 0.0692, 0.2533, 0.5752], ["S", "8b", 0.0806, 0.0927, 0.2533], ["S", "8b", 0.1001, 0.4094, 0.9342], ["S", "8b", 0.1883, 0.303, 0.1328], ["S", "8b", 0.1986, 0.4863, 0.3133], ["S", "8b", 0.2454, 0.2332, 0.3853], ["S", "8b", 0.2473, 0.0581, 0.0702]], "relaxed_in": "r²SCAN", "starting_structure": "a measured one from the Crystallography Open Database"}, "ground_state": {"method": "r²SCAN", "program": "our DFT code", "energy_above_hull_meV_per_atom": 0, "magnetic_order_without_4f_moments": "none"}, "notes_on_the_results": {"notes": ["Part of Sm 5d lies far down, among the s bands, which pull its lower mark down to −11.1 eV, and can pull its centre too, which comes out at −3.08 eV, so neither is given as a value.", "Part of Ga 4p lies far down, among the s bands, which pull its lower mark down to −12.0 eV, and can pull its centre too, which comes out at −5.93 eV, so neither is given as a value.", "Part of Sb 5p lies far down, among the s bands, which pull its lower mark down to −11.4 eV, and can pull its centre too, which comes out at −3.90 eV, so neither is given as a value."]}, "run_times": {"this_property": ["Our DFT code, r²SCAN single point with density of states (60 atoms, 3×3×3 k-mesh, 144-point k-mesh for the density of states): 13 min on 16 vCPUs (AMD EPYC)."]}}